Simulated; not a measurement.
{"formula": "Y2TiIr4P3", "space_group": "P-4m2", "property": "electric field gradients and quadrupole couplings", "method": {"name": "r²SCAN", "program": "dft", "known_error": "These runs use's own PAW data, which differ from the ground state's."}, "notes": ["The gradients are for atoms at rest. Vzz is the tensor's principal value of largest size. A coupling is the size of eQVzz/h, for the isotope's tabulated quadrupole moment Q (Stone, IAEA, INDC(NDS)-0833, 2021). A site's number counts its element's sites in the structure's order.", "Spin–orbit coupling is left out, which can move the gradients at and beside Ir. In our tests it moved some heavy elements' by next to nothing, and Bi's in Bi₂Se₃ by over half."], "caution": "Some of these results are doubtful; see the notes after them.", "values": {"sites": {"Y": {"Vzz_1e21_V_per_m2": -2.49, "asymmetry": 0.37}, "Ti": {"Vzz_1e21_V_per_m2": -0.58, "asymmetry": 0.0, "isotope": "49Ti", "quadrupole_coupling_size_MHz": 3.46, "highest_NQR_line_MHz": 0.741}, "Ir1": {"Vzz_1e21_V_per_m2": -9.39, "asymmetry": 0.0, "Vzz_axis": "along c", "isotope": "191Ir", "quadrupole_coupling_size_MHz": 185, "highest_NQR_line_MHz": 92.6}, "Ir2": {"Vzz_1e21_V_per_m2": -2.97, "asymmetry": 0.0, "Vzz_axis": "along c", "isotope": "191Ir", "quadrupole_coupling_size_MHz": 58.6, "highest_NQR_line_MHz": 29.3}, "Ir3": {"Vzz_1e21_V_per_m2": 28.9, "asymmetry": 0.01, "Vzz_axis": "at right angles to c", "isotope": "191Ir", "quadrupole_coupling_size_MHz": 570, "highest_NQR_line_MHz": 285}, "P1": {"Vzz_1e21_V_per_m2": 2.62, "asymmetry": 0.0}, "P2": {"Vzz_1e21_V_per_m2": -2.42, "asymmetry": 0.06}}}, "structure": {"cell": {"a": 3.982, "c": 10.379}, "sites": [["Y", "2g", 0, 0.5, 0.2651], ["Ti", "1a", 0, 0, 0], ["Ir", "1c", 0.5, 0.5, 0.5], ["Ir", "1d", 0, 0, 0.5], ["Ir", "2g", 0, 0.5, 0.8573], ["P", "1b", 0.5, 0.5, 0], ["P", "2g", 0, 0.5, 0.6352]], "relaxed_in": "r²SCAN", "starting_structure": "a calculated one from the Alexandria database"}, "ground_state": {"method": "r²SCAN", "program": "dft", "energy_above_hull_meV_per_atom": 95, "magnetic_order": "none"}, "notes_on_the_results": {"notes": ["By Löwdin's projections in the DFT code, Ir1's d orbitals hold 8.09 electrons, and dxy + dx²−y² − (dxz + dyz)/2 − dz² is −0.14, with z along the axis of Vzz; Ir2's d orbitals hold 8.08 electrons, and dxy + dx²−y² − (dxz + dyz)/2 − dz² is −0.12, with z along the axis of Vzz; Ir3's d orbitals hold 8.09 electrons, and dxy + dx²−y² − (dxz + dyz)/2 − dz² is −0.03, with z along the axis of Vzz. These counts move charge from anions to cations, so they compare only between sites with like neighbours, and to about 0.03 electron. A positive imbalance makes Vzz more positive, but uneven p orbitals, which aren't counted, often outweigh it.", "The gradient at Ir1, Ir2 and Ir3 is less sure than the known error says.", "At Y, Ti, P1 and P2, a coarser mesh of k-points may change the gradient by up to a quarter, or by 0.04 × 10²¹ V/m² where it is small."]}, "run_times": {"this_property": ["r²SCAN single point with electric field gradients (10 atoms, 2,420 k-points): 67 s on 4 vCPUs (Intel Xeon).", "r²SCAN single point with electric field gradients on a coarser k-mesh as a check (10 atoms, 1,152 k-points): 39 s on 4 vCPUs (Intel Xeon).", "r²SCAN single point (10 atoms, 588 k-points): 48 s on 4 vCPUs (Intel Xeon).", "Together these used 10 vCPU-minutes."]}}